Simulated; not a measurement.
{"material": "amorphous SiO₂/largely crystalline HfO₂ with an oxide layer of U", "family": "dipole layers between amorphous silica and largely crystalline hafnia", "design": {"dopant": "U", "codopant": null, "share": 50}, "added_cations_1e14_per_cm2": {"U": 7.26}, "method": "Learned potentials made this structure. NEP89 quenched the two films, and PET-MAD relaxed them, and then, with every mass set to 25 u, melted the middle of the stack at 5000 K, held it at 3200 K for 4.5 ps, cooled it to 1400 K in 9 ps and then to 100 K, and relaxed it. r²SCAN at 500 eV (PAW, Γ point, dipole correction) then relaxed it for up to 12 steps, towards 0.12 eV/Å. Atoms tagged 0 stayed where the potentials put them, and those tagged 2 moved as one body. The undoped stacks' and crystalline oxides' values were calculated beforehand in the DFT code, with the same PAW files. A threshold shift is the vacuum step of a blank, which is the same stack with a layer of HfO₂, less this stack's.", "check_against_measurements": "This method missed its check: for six elements, differences between mean shifts were 0.32 V off, where 0.25 was allowed and predicting no change gives 0.44. That supports a large change's direction, and not its size. The other quantities are unchecked. No measured shift was compared for U.", "limits": "There is no silicon channel, gate metal or fixed charge, and the layer was put at the interface by hand. The potentials have no explicit long-range electrostatics. PET-MAD's energies favour large dipoles more than r²SCAN's do, so it probably exaggerates differences between layers. The slab's free faces can set its gap. The melt's height is fixed by an assumed volume for each oxide, which the added thickness mostly repeats.", "note": "This is one small glass. Its step scatters from glass to glass by 0.6 to 1.2 V, depending on the layer, so only the mean of many is a prediction. A state's shares are as the DFT code divides it among the atoms, and another division would give other shares.", "zero_of_the_shifts": "The blank only adds HfO₂ to HfO₂, which should shift nothing, yet its vacuum step lies 0.26 ± 0.05 V from that of the stack with no layer, for an unknown cause. So the zero of these shifts is unsure by about that much, and those from the blank were mostly more negative than the measured ones.", "threshold_shift_of_all_cells_V": {"mean": -0.264, "standard_error": 0.067, "cells": 119, "mean_from_the_stack_with_no_layer": -0.005}, "r2SCAN": {"vacuum_step_hafnia_less_silica_eV": -1.298, "slab_gap_eV": 1.384, "highest_filled_state_shares": {"Si": 0.0, "O": 0.7, "Hf": 0.02, "U": 0.28}, "lowest_empty_state_shares": {"Si": 0.0, "O": 0.08, "Hf": 0.0, "U": 0.92}, "threshold_shift_V": -0.635, "largest_force_left_eV_per_angstrom": 0.104, "dopants": {"U": {"effective_coordination_number": 4.04, "oxygen_bond_angstrom": 1.981, "share_of_its_oxygens_on_Si": 0.35, "share_of_its_oxygens_on_Hf": 0.29}}, "Si_O_Si_bridges": 41, "oxygens_on_one_Si": 14, "O_O_bonds": 0}, "structure_from_the_learned_potentials": {"cell_angstrom": [10.5, 10.5, 31.0], "elements": "Si O O O O Si Si O O O Si O Si O O Si Si O Si Si O O O O O O O Si O O Si O O O O O O O Si O Si Si O O Si O Si O O O O Si O O O O Si O O O Si O O Si O O Si O O Si Si Si O Hf Hf O O O O O O O O Hf O Hf O O O O O Hf O Hf O Hf O O O O O Hf Hf O O Hf Hf O O O O O Hf Hf O O O O Hf Hf O O O O Hf Hf O O O O Hf Hf O O Hf Hf O Hf Hf O O O Hf O O O O O O O O O U O O U U O U O U O O U O O O O O O O U O U O O", "tags": "00000101101101110010101010110010110000110110010101101101111000011010010022122212111111222121212112212111221211122211112212211211122222211221221111111111111111111111111111111111", "positions_angstrom": [[2.89, 8.423, 5.972], [7.888, 6.806, 6.32], [8.286, 2.009, 7.298], [9.665, 8.575, 5.824], [4.387, 8.602, 5.397], [8.081, 2.863, 16.292], [6.776, 9.222, 8.853], [4.321, 3.978, 9.539], [8.06, 1.325, 11.904], [8.072, 8.752, 7.99], [2.455, 10.262, 11.891], [10.251, 6.66, 10.46], [1.938, 3.24, 7.039], [7.042, 0.046, 9.746], [0.302, 2.0, 11.296], [9.04, 5.631, 10.135], [1.843, 8.073, 8.513], [3.144, 2.26, 6.559], [0.312, 6.945, 13.651], [1.388, 6.0, 6.514], [5.762, 2.095, 10.75], [4.971, 0.527, 5.807], [2.596, 3.28, 11.249], [1.742, 9.541, 5.615], [3.176, 8.646, 16.799], [8.966, 5.626, 8.508], [7.371, 7.612, 14.816], [1.618, 2.454, 12.171], [0.643, 9.047, 7.972], [0.4, 2.81, 6.735], [0.284, 0.745, 10.248], [2.182, 4.626, 6.276], [7.994, 8.471, 11.617], [8.897, 1.69, 17.127], [7.006, 9.18, 5.562], [5.868, 2.868, 6.251], [1.496, 6.551, 8.045], [10.315, 5.756, 6.216], [5.029, 9.062, 12.536], [6.24, 7.996, 9.727], [8.16, 8.385, 6.395], [6.71, 0.847, 11.138], [7.866, 10.168, 14.31], [10.125, 0.452, 6.344], [8.85, 5.644, 6.885], [2.275, 5.561, 10.304], [0.329, 9.528, 6.434], [1.919, 8.039, 10.111], [4.987, 1.571, 8.31], [9.44, 4.27, 10.92], [1.424, 6.775, 12.455], [9.874, 1.693, 7.316], [9.887, 10.082, 10.928], [4.608, 9.045, 14.09], [2.157, 7.042, 5.537], [7.601, 6.054, 10.783], [6.868, 7.448, 11.111], [5.633, 7.587, 12.16], [2.644, 0.633, 15.39], [5.635, 9.435, 7.727], [4.702, 1.822, 6.718], [6.578, 3.609, 8.612], [3.113, 8.473, 7.589], [1.315, 6.718, 10.864], [3.64, 6.643, 15.218], [1.97, 3.516, 8.624], [2.765, 4.109, 9.901], [10.328, 1.296, 8.801], [8.047, 4.34, 6.421], [5.394, 2.792, 9.344], [7.188, 3.207, 7.143], [5.518, 9.542, 6.113], [3.473, 2.015, 23.776], [10.473, 0.545, 25.169], [10.418, 10.018, 21.43], [6.969, 2.014, 23.78], [5.218, 4.502, 25.546], [5.224, 6.943, 25.596], [6.72, 2.286, 15.67], [5.225, 9.752, 25.542], [10.491, 8.621, 19.892], [6.587, 4.012, 19.671], [8.757, 8.603, 21.986], [1.659, 7.431, 19.923], [2.515, 1.209, 12.64], [6.932, 5.644, 18.183], [10.47, 4.542, 23.588], [10.467, 7.266, 23.783], [10.478, 9.794, 23.584], [5.314, 3.237, 21.877], [1.726, 9.749, 25.54], [4.846, 7.134, 20.582], [3.47, 4.543, 23.59], [3.526, 4.387, 21.518], [10.471, 2.017, 23.782], [6.983, 4.818, 21.51], [8.62, 3.418, 21.933], [3.471, 7.264, 23.786], [8.719, 4.502, 25.544], [2.114, 6.583, 18.157], [6.975, 7.262, 23.777], [5.474, 2.291, 19.947], [3.408, 9.958, 21.433], [1.679, 3.632, 21.975], [1.725, 1.69, 25.592], [3.474, 0.544, 25.167], [8.489, 0.207, 18.528], [8.717, 6.946, 25.603], [7.718, 4.202, 17.082], [0.248, 6.102, 20.403], [7.536, 3.982, 13.032], [3.477, 9.788, 23.585], [6.971, 5.796, 25.173], [8.719, 3.132, 24.071], [2.96, 6.174, 20.883], [4.315, 2.503, 14.364], [1.178, 7.338, 14.971], [8.794, 0.631, 21.73], [6.97, 0.547, 25.171], [8.721, 8.382, 24.068], [7.12, 1.134, 19.645], [1.719, 4.498, 25.544], [8.725, 9.755, 25.536], [5.232, 8.646, 21.912], [7.142, 10.171, 21.411], [1.72, 8.38, 24.068], [1.702, 0.676, 21.394], [9.262, 3.098, 15.133], [0.289, 3.294, 19.796], [5.219, 1.695, 25.599], [5.22, 3.134, 24.071], [5.224, 8.38, 24.069], [1.715, 6.941, 25.598], [6.972, 9.792, 23.588], [10.466, 5.794, 25.174], [8.869, 7.336, 20.226], [3.481, 3.077, 19.95], [1.722, 3.132, 24.068], [3.468, 5.794, 25.176], [5.09, 0.609, 21.129], [8.719, 1.695, 25.598], [6.972, 4.54, 23.589], [10.274, 4.475, 21.493], [8.693, 5.87, 21.655], [0.532, 10.003, 16.055], [9.888, 8.268, 13.412], [1.268, 2.314, 17.126], [4.66, 5.929, 18.835], [8.623, 6.514, 18.441], [0.87, 3.29, 13.352], [1.812, 9.405, 13.15], [5.166, 5.715, 21.927], [4.634, 2.186, 16.082], [5.478, 10.306, 16.306], [3.476, 8.595, 19.94], [3.807, 6.271, 17.017], [6.512, 8.88, 15.718], [5.946, 6.971, 16.962], [2.418, 9.068, 15.131], [9.892, 5.612, 13.642], [1.544, 1.918, 19.478], [6.094, 10.272, 12.202], [6.785, 6.612, 20.183], [8.905, 9.928, 12.746], [3.816, 9.495, 11.553], [7.965, 9.47, 17.089], [2.72, 0.626, 19.01], [10.269, 0.876, 13.916], [7.761, 9.165, 19.784], [4.229, 4.229, 16.644], [1.79, 0.129, 10.426], [9.29, 3.678, 12.984], [10.296, 0.606, 19.437], [0.474, 1.427, 15.636], [1.718, 8.623, 21.908], [4.981, 1.953, 17.939]]}, "structure_after_r2SCAN": {"cell_angstrom": [10.5, 10.5, 31.0], "elements": "Si O O O O Si Si O O O Si O Si O O Si Si O Si Si O O O O O O O Si O O Si O O O O O O O Si O Si Si O O Si O Si O O O O Si O O O O Si O O O Si O O Si O O Si O O Si Si Si O Hf Hf O O O O O O O O Hf O Hf O O O O O Hf O Hf O Hf O O O O O Hf Hf O O Hf Hf O O O O O Hf Hf O O O O Hf Hf O O O O Hf Hf O O O O Hf Hf O O Hf Hf O Hf Hf O O O Hf O O O O O O O O O U O O U U O U O U O O U O O O O O O O U O U O O", "tags": "00000101101101110010101010110010110000110110010101101101111000011010010022122212111111222121212112212111221211122211112212211211122222211221221111111111111111111111111111111111", "positions_angstrom": [[2.89, 8.423, 5.972], [7.888, 6.806, 6.32], [8.286, 2.009, 7.298], [9.665, 8.575, 5.824], [4.387, 8.602, 5.397], [7.989, 2.308, 16.128], [6.776, 9.222, 8.853], [4.323, 3.921, 9.594], [8.097, 1.286, 11.941], [8.072, 8.752, 7.99], [2.479, 10.158, 11.797], [10.243, 6.56, 10.486], [1.938, 3.24, 7.039], [7.079, 0.031, 9.755], [0.288, 1.9, 11.324], [9.019, 5.555, 10.129], [1.843, 8.073, 8.513], [3.144, 2.26, 6.559], [0.288, 6.741, 13.597], [1.388, 6.0, 6.514], [5.812, 2.08, 10.756], [4.971, 0.527, 5.807], [2.517, 3.255, 11.268], [1.742, 9.541, 5.615], [3.087, 8.358, 16.69], [8.966, 5.626, 8.508], [7.372, 7.161, 14.658], [1.619, 2.343, 12.19], [0.643, 9.047, 7.972], [0.4, 2.81, 6.735], [0.276, 0.686, 10.219], [2.182, 4.626, 6.276], [7.995, 8.364, 11.546], [8.887, 1.188, 16.953], [7.006, 9.18, 5.562], [5.868, 2.868, 6.251], [1.496, 6.551, 8.045], [10.315, 5.756, 6.216], [5.049, 9.032, 12.456], [6.226, 7.975, 9.694], [8.16, 8.385, 6.395], [6.751, 0.832, 11.146], [7.871, 9.795, 14.221], [10.125, 0.452, 6.344], [8.85, 5.644, 6.885], [2.326, 5.543, 10.267], [0.329, 9.528, 6.434], [1.886, 8.003, 10.122], [4.987, 1.571, 8.31], [9.38, 4.171, 10.906], [1.434, 6.6, 12.436], [9.874, 1.693, 7.316], [9.884, 9.999, 10.866], [4.593, 9.006, 14.001], [2.157, 7.042, 5.537], [7.562, 5.968, 10.745], [6.838, 7.365, 11.052], [5.628, 7.541, 12.121], [2.656, 0.44, 15.307], [5.635, 9.435, 7.727], [4.702, 1.822, 6.718], [6.578, 3.609, 8.612], [3.113, 8.473, 7.589], [1.316, 6.643, 10.84], [3.635, 6.548, 15.02], [1.97, 3.516, 8.624], [2.764, 4.066, 9.916], [10.328, 1.296, 8.801], [8.047, 4.34, 6.421], [5.414, 2.772, 9.351], [7.188, 3.207, 7.143], [5.518, 9.542, 6.113], [3.265, 1.375, 23.559], [10.264, -0.095, 24.952], [10.211, 9.39, 21.26], [6.76, 1.375, 23.563], [5.009, 3.862, 25.328], [5.015, 6.303, 25.379], [6.707, 1.627, 15.433], [5.016, 9.112, 25.325], [10.274, 8.042, 19.662], [6.358, 3.416, 19.478], [8.542, 7.981, 21.766], [1.456, 6.857, 19.72], [2.526, 1.083, 12.576], [6.717, 5.051, 18.024], [10.261, 3.903, 23.372], [10.259, 6.626, 23.566], [10.269, 9.154, 23.367], [5.108, 2.625, 21.65], [1.517, 9.109, 25.323], [4.645, 6.536, 20.377], [3.262, 3.903, 23.373], [3.346, 3.816, 21.324], [10.262, 1.377, 23.565], [6.785, 4.206, 21.314], [8.415, 2.812, 21.708], [3.262, 6.624, 23.569], [8.51, 3.862, 25.327], [1.978, 6.148, 17.88], [6.767, 6.622, 23.56], [5.275, 1.673, 19.718], [3.223, 9.389, 21.162], [1.491, 2.97, 21.71], [1.516, 1.051, 25.375], [3.265, -0.095, 24.95], [8.411, -0.351, 18.4], [8.508, 6.307, 25.386], [7.428, 3.576, 16.918], [0.057, 5.519, 20.197], [7.546, 3.871, 13.024], [3.268, 9.149, 23.368], [6.763, 5.156, 24.956], [8.511, 2.492, 23.854], [2.766, 5.569, 20.632], [4.459, 2.186, 14.084], [1.126, 7.15, 14.926], [8.575, 0.016, 21.463], [6.761, -0.093, 24.954], [8.512, 7.742, 23.851], [6.918, 0.574, 19.339], [1.51, 3.859, 25.327], [8.516, 9.115, 25.319], [5.024, 8.047, 21.684], [6.92, 9.544, 21.208], [1.512, 7.74, 23.851], [1.443, 0.11, 21.391], [9.166, 2.747, 15.034], [0.038, 2.693, 19.618], [5.01, 1.055, 25.382], [5.011, 2.494, 23.854], [5.015, 7.74, 23.852], [1.506, 6.301, 25.381], [6.763, 9.152, 23.37], [10.258, 5.155, 24.957], [8.672, 6.734, 20.003], [3.282, 2.572, 19.721], [1.513, 2.493, 23.852], [3.259, 5.154, 24.959], [4.968, 0.011, 20.964], [8.51, 1.055, 25.381], [6.764, 3.9, 23.372], [10.061, 3.881, 21.282], [8.493, 5.261, 21.434], [0.608, 9.706, 15.983], [9.88, 8.06, 13.319], [1.234, 1.831, 17.212], [4.491, 5.37, 18.575], [8.424, 5.893, 18.229], [0.866, 3.07, 13.432], [1.87, 9.225, 13.024], [4.966, 5.119, 21.724], [4.611, 1.852, 15.808], [5.564, 9.696, 16.434], [3.294, 7.979, 19.71], [3.686, 5.924, 16.792], [6.553, 8.392, 15.635], [5.82, 6.487, 16.795], [2.464, 8.807, 14.994], [9.896, 5.388, 13.584], [1.414, 1.365, 19.563], [6.142, 10.226, 12.18], [6.587, 6.024, 19.984], [8.936, 9.76, 12.688], [3.879, 9.48, 11.429], [8.129, 8.936, 16.898], [2.766, 0.056, 19.302], [10.317, 0.587, 13.897], [7.577, 8.594, 19.548], [4.081, 3.887, 16.256], [1.787, 0.078, 10.358], [9.272, 3.476, 12.94], [10.249, 0.039, 19.31], [0.476, 1.128, 15.633], [1.524, 8.011, 21.648], [4.779, 1.584, 17.668]]}, "run_times": ["melt and quench of 2 cells with the learned potential PET-MAD, 64 runs (176 atoms): 2,322 to 5,152 s each on 4 vCPUs (AMD EPYC, Intel Xeon).", "r²SCAN relaxation, 127 runs (176 atoms): 468 to 9,899 s each on 16 vCPUs (AMD EPYC, Intel Xeon).", "HSE06 single point, 4 runs (176 atoms): 691 to 1,403 s each on 16 vCPUs (AMD EPYC, Intel Xeon)."]}